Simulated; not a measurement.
{"formula": "CeTiAsO2", "space_group": "Cmcm", "property": "band gap", "method": {"name": "HSE06, without phonons or spin–orbit coupling", "program": "dft", "known_error": "In our tests HSE06 left no gap in two magnets that are measured to have one of about 1 eV or more."}, "notes": ["The calculation keeps the crystal's symmetry, so it could miss a gap that needs orbitals or charges to order, or atoms to pair.", "The remaining notes are on the crystal's structure and ground state.", "r²SCAN leaves the 4f electron of trivalent Ce at the Fermi level, which can make an insulator a metal. A partly filled 4f shell has several states in r²SCAN, and a calculation can end in one that is up to 0.1 eV per atom above the lowest.", "Without a U, r²SCAN can turn an insulating oxide or halide with moments into a metal.", "r²SCAN can give a metal moments that are too large, or that the real one lacks, and can choose the wrong order."], "caution": "The crystal's structure or ground state is in some doubt; see the notes after the results.", "structure": {"cell": {"a": 3.741, "b": 11.49, "c": 7.097}, "sites": [["Ce", "4c", 0, 0.2723, 0.25], ["Ti", "4a", 0, 0, 0], ["As", "4c", 0, 0.5447, 0.25], ["O", "8f", 0, 0.1626, 0.5537]], "relaxed_in": "r²SCAN", "starting_structure": "a calculated one from the Alexandria database"}, "values": {"band_gap_eV": 0.0, "sizes_of_the_largest_moments_within_atomic_spheres_μB": {"Ce": 0.94}}, "ground_state": {"method": "r²SCAN", "program": "dft", "energy_above_hull_meV_per_atom": 0, "band_gap_eV": 0.0, "magnetic_order": "ferromagnetic", "kind_of_order_is_decided_in_this_method": false}, "notes_on_the_results": {"notes": ["Neither spin has a gap at the Fermi level in HSE06.", "The remaining notes are on the crystal's structure and ground state.", "The magnetic order is undecided, since the lowest states are too close to rank with confidence."]}, "run_times": {"this_property": ["HSE06 single point with band energies, 2 runs (10 atoms, 105 k-points, bands at 12 k-points, spin-polarised): 11 to 54 min each on 16 vCPUs (AMD EPYC).", "PBEsol+U single point, with its SCF unconverged, 2 runs (10 atoms, 16 k-points, spin-polarised): 4.5 to 5.0 min each on 4 vCPUs (Intel Xeon).", "PBEsol+U single point, 2 runs (10 atoms, 16 k-points, spin-polarised): 18 s to 5.1 min each on 4 vCPUs (Intel Xeon).", "PBEsol+U search for the lowest filling of the orbitals (10 atoms, 16 k-points, spin-polarised, light settings): 5.1 min on 4 vCPUs (Intel Xeon).", "Together these used 19 vCPU-hours."]}}